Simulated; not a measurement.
{"formula": "Ti3AlN", "space_group": "Pm-3m", "property": "lattice thermal conductivity", "of": {"temperature_K": 300}, "method": {"name": "harmonic phonons by finite displacements in r²SCAN", "program": "Our DFT code for the forces and phonopy 4.13 for the interpolation, with our own scripts for the force constants and sums", "known_error": "In our tests of r²SCAN, 11 of 136 crystals with a measured structure had an imaginary mode, and in 7 crystals whose lowest mode was at 20i to 73i cm⁻¹, VASP's lay within 9 cm⁻¹ of it."}, "notes": ["The electrons are smeared by 0.15 eV, which weakens any anomaly that comes from the Fermi surface.", "In a metal an imaginary mode can depend on the functional: in our test on a compound without moments, one of about 70i cm⁻¹ in r²SCAN was a real 75 in PBEsol.", "The k-points can move a metal's low modes far: in our tests a denser mesh raised one by half in one metal, and made a large imaginary one real in another.", "The remaining notes are on the crystal's structure and ground state.", "A real form can lie above another if it is made at high pressure or temperature. DFT can also misrank two forms, as r²SCAN puts rutile above anatase, and hcp Co above bcc."], "caution": "Some of these results are doubtful; see the notes after them.", "structure": {"cell": {"a": 4.111}, "sites": [["Ti", "3c", 0, 0.5, 0.5], ["Al", "1a", 0, 0, 0], ["N", "1b", 0.5, 0.5, 0.5]], "relaxed_in": "r²SCAN", "starting_structure": "a calculated one from the Materials Project"}, "values": {"conductivity_W_per_m_K": null}, "ground_state": {"method": "r²SCAN", "program": "our DFT code", "energy_above_hull_meV_per_atom": 54, "magnetic_order": "none"}, "notes_on_the_results": {"notes": ["No conductivity was calculated, since the Boltzmann equation needs every phonon to be real.", "The imaginary modes weren't calculated again with more k-points, although too few can make one where the bands are steep.", "There are imaginary modes at 1 of the 6 wavevectors that were calculated. The lowest calculated mode is 117i cm⁻¹ at M. It has 100% of its kinetic energy on Ti. Ti moves furthest. So the crystal, as calculated, would distort at 0 K, unless zero-point motion prevents it. Heat can make such a structure stable, which harmonic phonons can't show.", "The remaining notes are on the crystal's structure and ground state.", "The crystal lies 54 meV per atom above another structure of this formula, one built by analogy with a form of Hf₃AlN, in space group Cmcm."]}, "run_times": {"this_property": ["Our DFT code, r²SCAN single point (5 atoms, 12×12×12 k-mesh): 10 s on 4 vCPUs (AMD EPYC).", "Our DFT code, r²SCAN single point, 15 runs: from 16 s (5 atoms, 12×12×12 k-mesh) to 71 s (20 atoms, 432 k-points) on 16 vCPUs (AMD EPYC), summing to 9.4 min.", "phonopy, phonon spectrum and thermal properties from given force constants (5 atoms): 1 s on 4 vCPUs (AMD EPYC).", "phonopy, phonon density of states from given force constants (5 atoms): 2 s on 4 vCPUs (AMD EPYC).", "Together these used 2.5 vCPU-hours."]}}